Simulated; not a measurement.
{"formula": "XeTe4O4F20", "space_group": "P-1", "property": "relaxed structure and formation energy", "method": {"name": "r²SCAN+rVV10", "program": "dft", "known_error": "On crystals of molecules or chains in our tests, it missed measured formation enthalpies by 0.07 eV per atom and volumes by 3% on average; but in 131 F-rich crystals, r²SCAN+rVV10, mostly without a U, made every volume smaller than the measured one, by 6% on average. Its competing phases and elements may have used any of our builds. Put on one zero, their energies agreed within 0.13 meV per atom in nine of ten, but about one magnetic run in fifty ended in another state."}, "notes": ["The values with spin–orbit coupling rest on a further run, with no atom moved. All the others leave it out.", "The hull is built from a list of measured and predicted phases of these elements, in the same method. Most of those were relaxed by a learned potential and then loosely by DFT, which in a few left the potential's cell as it was.", "The cohesive energy is relative to free atoms, and not to free molecules.", "A label such as Te1 counts that element's sites, in the structure's order.", "Our list of phases has no other structure of this formula, so none was compared.", "In a crystal of molecules, the gap in r²SCAN+rVV10 was typically 35 to 45% narrower than by G₀W₀ in our tests."], "values": {"formation_energy_eV_per_atom": -1.768, "energy_above_hull_meV_per_atom": 125, "cohesive_energy_eV_per_atom": 3.12, "band_gap_eV": 3.52, "gap_is_direct": false, "least_direct_gap_eV": 3.59, "density_g_per_cm3": 4.34, "volume_Å3_per_atom": 14.31, "magnetic_order": "none", "formation_energy_with_spin_orbit_eV_per_atom": -1.76, "band_gap_with_spin_orbit_eV": 3.42, "least_direct_gap_with_spin_orbit_eV": 3.51, "dimensions_of_bonding": 0, "is_polar": false, "nearest_neighbours_Å": {"Te–F": 1.83, "Te–O": 1.89, "Xe–O": 2.05}, "neighbours": {"Xe": "4 O (2 at 2.05 and 2 at 2.06 Å) [XeO₄ square]", "Te1 and Te2": "5 F at 1.83 to 1.86 Å and 1 O at 1.89 to 1.90 Å [TeF₅O octahedron]", "O1 and O2": "1 Te at 1.89 to 1.90 Å and 1 Xe at 2.05 to 2.06 Å (Te–O–Xe 124 to 126°)", "F1, F2, F3, F4, F5, F6, F7, F8, F9 and F10": "1 Te at 1.83 to 1.86 Å"}, "lowest_mixture_of_other_formulas": [{"formula": "TeF6", "space_group": "Pnma", "share_of_atoms": 0.805, "formation_energy_eV_per_atom": -2.224, "structure_is_from": "the Materials Project"}, {"formula": "TeO3", "space_group": "R-3c", "share_of_atoms": 0.092, "formation_energy_eV_per_atom": -1.014, "structure_is_from": "the Materials Project"}, {"formula": "O2", "space_group": "C2/m", "share_of_atoms": 0.069, "formation_energy_eV_per_atom": -0.068, "structure_is_from": "the Materials Project"}, {"formula": "Xe", "space_group": "P6_3/mmc", "share_of_atoms": 0.035, "formation_energy_eV_per_atom": -0.171, "structure_is_from": "the Materials Project"}], "energy_above_that_mixture_meV_per_atom": 125}, "structure": {"cell": {"a": 5.355, "b": 8.345, "c": 9.987, "alpha": 109.59, "beta": 98.42, "gamma": 90.85}, "sites": [["Xe", "1a", 0, 0, 0], ["Te", "2i", 0.2333, 0.3996, 0.2559], ["Te", "2i", 0.2647, 0.0994, 0.7362], ["O", "2i", 0.2382, 0.9602, 0.85], ["O", "2i", 0.2731, 0.1678, 0.1513], ["F", "2i", 0.0587, 0.9718, 0.3634], ["F", "2i", 0.0835, 0.6108, 0.8521], ["F", "2i", 0.0862, 0.3397, 0.3897], ["F", "2i", 0.1295, 0.2771, 0.8671], ["F", "2i", 0.1972, 0.6237, 0.3592], ["F", "2i", 0.2999, 0.2368, 0.6295], ["F", "2i", 0.3977, 0.925, 0.6046], ["F", "2i", 0.3803, 0.4738, 0.1294], ["F", "2i", 0.4133, 0.8214, 0.1633], ["F", "2i", 0.4506, 0.5907, 0.639]], "relaxed_in": "r²SCAN+rVV10", "before_relaxation": {"source": "a calculated one from the Materials Cloud three-dimensional crystals database, as copied in the data set Massive Atomic Diversity", "space_group": "P-1", "cell": {"a": 5.877, "b": 8.963, "c": 10.685, "alpha": 109.53, "beta": 97.67, "gamma": 92.5}, "sites": [["Xe", "1a", 0, 0, 0], ["Te", "2i", 0.2274, 0.378, 0.2449], ["Te", "2i", 0.2547, 0.0992, 0.7498], ["O", "2i", 0.2308, 0.9653, 0.8616], ["O", "2i", 0.2578, 0.1517, 0.1493], ["F", "2i", 0.0473, 0.9788, 0.3512], ["F", "2i", 0.0616, 0.6321, 0.8681], ["F", "2i", 0.0633, 0.3278, 0.3712], ["F", "2i", 0.1175, 0.2662, 0.8739], ["F", "2i", 0.2022, 0.5974, 0.3394], ["F", "2i", 0.2888, 0.2317, 0.6449], ["F", "2i", 0.3878, 0.9334, 0.6253], ["F", "2i", 0.3906, 0.4432, 0.1253], ["F", "2i", 0.4433, 0.8148, 0.1513], ["F", "2i", 0.4858, 0.6137, 0.644]]}}, "notes_on_the_results": {"notes": ["DFT reaches this structure both by itself and after a learned potential has taken the relaxation's first steps. No distortion of lower symmetry was looked for, except any that an order of spins or orbitals brings, so the crystal may be unstable against one.", "Through its 4 O, Xe shares corners with 4 Te. Through its 1 O and 5 F, each Te shares a corner with 1 Xe.", "The strongest bonds, judged by their lengths, form separate XeTe₄O₄F₂₀ groups, and the shortest contact between those is F–F at 2.78 Å.", "The formation energy is relative to Xe atoms, trigonal Te, O₂ molecules and F₂ molecules.", "No moments survive from a start with parallel spins.", "The band gap is indirect, from the zone-boundary point k = (0.5, 0, 0) to the zone-boundary point k = (0, 0, 0.5). The least direct gap lies at the zone-boundary point k = (0.5, 0, 0). Here k is in the reciprocal axes of the conventional cell."]}, "run_times": {"relaxation_and_ground_state": ["The learned potential PET-MAD, first guess at the structure, which DFT may not use (29 atoms): 14 s on 4 vCPUs (Intel Xeon).", "r²SCAN+rVV10 single point, 3 runs (29 atoms): from 23 s (16 k-points) to 29 s (24 k-points, spin-polarised) on 16 vCPUs (Intel Xeon), summing to 80 s.", "r²SCAN+rVV10 relaxation, 4 runs (29 atoms): from 8 s (16 k-points, 2 steps) to 41 s (30 k-points, 9 steps) on 16 vCPUs (Intel Xeon), summing to 1.7 min.", "r²SCAN+rVV10 single point with band energies, 2 runs (29 atoms, 30 k-points): 31 s (bands at 53 k-points) and 46 s (bands at 115 k-points) on 16 vCPUs (Intel Xeon).", "r²SCAN+rVV10+SOC single point with band energies (29 atoms, 16 k-points, bands at 13 k-points): 23 s on 16 vCPUs (Intel Xeon).", "Together these used 76 vCPU-minutes."]}}